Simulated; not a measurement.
{"material": "amorphous La₅₃Hf₂₃Zr₁₇Si₇ oxide", "nominal_atomic_percent": {"Hf": 8.41, "La": 19.38, "O": 63.44, "Si": 2.56, "Zr": 6.22}, "how_its_cells_were_made": "The learned potential PET-MAD-S 1.6 cooled 6 melts of about 103 atoms (starting temperature 3600 to 4400 K) at 80 to 97 K/ps, with its pressure corrected to DFT's, to 45% of their starting temperature, and then to 300 K in a few ps. VASP, in r²SCAN+rVV10 without spin, then relaxed each glass's atoms and volume at 0 K. Springs kept the hot anions from pairing. So fast a quench leaves more disorder than a real glass has, and the composition may really crystallise or unmix.", "cell": "Number 6 of 6. One cell's values scatter about the glass's.", "atoms_in_the_cell": {"Hf": 9, "La": 20, "O": 66, "Si": 3, "Zr": 6}, "structure": {"method": "A learned potential's quench, last relaxed in r²SCAN+rVV10 by our DFT code.", "cubic_cell_side_angstrom": 11.574, "positions_angstrom": {"Hf": [[5.26, 4.44, 7.54], [10.96, 10.82, 1.23], [3.57, 10.09, 2.01], [5.92, 9.94, 4.12], [0.9, 7.53, 11.55], [8.05, 10.79, 7.05], [10.03, 8.55, 5.76], [5.24, 4.78, 3.35], [2.87, 3.62, 4.95]], "La": [[10.22, 6.85, 8.53], [2.44, 7.22, 3.39], [5.13, 1.66, 1.74], [10.17, 0.8, 4.42], [2.08, 0.85, 3.52], [6.77, 2.25, 5.5], [2.06, 7.82, 8.29], [11.47, 4.0, 10.7], [10.27, 7.33, 2.65], [2.24, 1.38, 10.93], [11.03, 4.35, 5.61], [4.4, 11.05, 7.23], [5.76, 1.45, 9.69], [1.48, 1.29, 7.26], [8.65, 3.93, 2.42], [6.22, 7.62, 1.43], [11.21, 10.48, 9.47], [6.47, 8.36, 9.15], [3.73, 4.83, 11.1], [7.59, 6.35, 5.56]], "O": [[11.42, 8.86, 1.25], [9.01, 2.92, 4.44], [3.66, 3.28, 3.13], [2.05, 10.38, 7.35], [9.88, 4.07, 8.65], [5.75, 6.44, 7.15], [4.76, 11.34, 3.13], [8.17, 6.42, 9.89], [4.52, 9.74, 0.2], [3.43, 0.75, 9.05], [8.87, 7.85, 4.3], [3.39, 5.31, 8.12], [0.83, 6.26, 1.74], [8.55, 8.67, 7.47], [2.75, 8.12, 1.05], [1.76, 3.75, 6.72], [1.7, 5.18, 4.21], [9.19, 11.24, 2.21], [4.67, 7.32, 10.78], [2.15, 9.86, 3.43], [5.81, 4.28, 9.52], [0.72, 5.65, 8.08], [1.75, 3.62, 0.69], [4.79, 5.51, 1.57], [4.14, 9.75, 5.36], [8.0, 2.26, 9.35], [0.67, 11.29, 11.36], [11.46, 1.48, 9.23], [2.47, 7.77, 5.86], [7.22, 8.95, 11.29], [0.89, 2.86, 4.01], [6.53, 11.31, 5.56], [8.42, 6.55, 1.16], [6.43, 3.03, 3.11], [0.02, 8.73, 7.11], [6.36, 8.37, 5.32], [4.39, 8.65, 7.91], [4.84, 4.06, 5.48], [6.69, 0.61, 0.29], [7.06, 5.61, 3.41], [6.48, 10.67, 8.4], [7.34, 4.35, 7.2], [0.01, 8.19, 9.82], [3.04, 0.38, 1.34], [10.51, 5.11, 3.43], [4.4, 6.34, 4.41], [3.06, 1.68, 5.56], [0.07, 0.52, 2.59], [0.01, 8.46, 4.44], [0.72, 11.51, 5.32], [9.39, 10.43, 5.53], [7.03, 9.65, 2.42], [4.67, 8.64, 2.93], [9.61, 10.61, 11.27], [1.9, 3.5, 9.34], [8.41, 1.23, 6.67], [10.74, 3.51, 1.3], [4.38, 2.5, 11.29], [9.44, 11.37, 8.4], [10.51, 6.23, 11.15], [9.88, 6.41, 6.3], [5.41, 2.37, 7.5], [2.38, 8.85, 10.34], [1.78, 6.05, 10.61], [8.6, 4.37, 11.29], [10.93, 2.16, 6.56]], "Si": [[8.9, 5.98, 11.32], [1.93, 4.57, 8.13], [3.65, 8.49, 11.25]], "Zr": [[9.74, 1.85, 8.18], [0.71, 4.23, 2.39], [1.45, 9.62, 5.53], [7.88, 4.21, 9.24], [4.55, 7.76, 6.03], [7.84, 10.63, 0.75]]}}, "density": {"method": "The volume that VASP's r²SCAN+rVV10 gave after the learned potential's quench.", "known_error": "It was 4% from the measured density (root mean square) in 45 oxide glasses and dense films.", "g_per_cm3": 6.5}, "thermal_conductivity": {"method": "Calculated by the harmonic theory of Allen and Feldman, in r²SCAN+rVV10 without spin, by our plane-wave PAW DFT code. That relaxed the cell's atoms again at its volume, to 0.003 eV/Å, and found its force constants by perturbation theory, at 500 eV and Γ. They were interpolated to 4×4×4 wavevectors, with the long-ranged forces of the Born charges. A mode's diffusivity sums its couplings to the others by the heat flux, and we gave that sum's delta function a Gaussian's standard deviation of 0.92 meV, which is four spacings of the lower half of the modes. The modes have Bose–Einstein statistics, and the structure is frozen at every temperature. Anharmonicity, the long free paths of sound waves, any electrons' heat and a film's interfaces are left out.", "known_error": "It usually reads low, and it failed its check on films. For about 55 bulk oxide glasses at room temperature, it gave a median 0.8 of the measured value, and 0.65 to 1.1 for eight in ten. About a quarter of those were measured as diffusivities, which we multiplied by our own heat capacities. For 19 oxide and nitride films the median was 0.8 too, but that range was 0.5 to 1.6, and it predicted the changes between one laboratory's films no better than assuming none. In–Zn and In–Ga–Zn oxides read 0.45 to 0.75, and no oxide of Hf or Zr could be checked. Other temperatures are nearly unchecked, and the cold values can be much lower still, as Si₃N₄'s was at 100 K.", "at_300_k_w_per_m_k": 0.704, "along_x_y_and_z_at_300_k_w_per_m_k": [0.725, 0.658, 0.728], "by_temperature_w_per_m_k": {"100 K": 0.382, "150 K": 0.511, "200 K": 0.601, "250 K": 0.662, "300 K": 0.704, "400 K": 0.753, "500 K": 0.78, "600 K": 0.795}}, "dielectric_response": {"method": "Perturbation theory in r²SCAN+rVV10 by our DFT code, on a shifted 2×2×2 mesh, with the ions' part from the harmonic modes at Γ. One soft mode can dominate that part in a cell.", "known_error": "These weren't themselves checked against measurements. In 356 oxide cells both constants were a median 2% above those of a method in VASP, whose static constant erred by about 25% against measured oxides. That one was 1.6 to 1.8 times too high for five of nine films with much La or Zr, and only 0.4 to 0.6 of the four highest measured constants, those of Nb₂O₅, SrTa₂O₆, LaLuO₃ and a bismuth borate.", "electronic_dielectric_constant": 4.1, "static_dielectric_constant": 21.7, "mean_born_charges_e": {"Hf": 4.76, "La": 4.17, "O": -2.48, "Si": 3.15, "Zr": 4.74}}, "run_times": ["r²SCAN+rVV10 relaxation, perturbation theory with a field and Allen–Feldman sums in our DFT code (104 atoms): 975 s on 16 vCPUs (AMD EPYC)."]}